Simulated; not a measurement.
{"formula": "CrTe", "space_group": "P6_3/mmc", "property": "plasma frequency and Fermi velocity", "method": {"name": "r²SCAN", "program": "The DFT code and BoltzTraP2 26.3.1", "known_error": "In our tests on 28 metals, its plasma frequencies missed the measured ones by 13% in the median and were mostly too high, most of all in the magnets Fe and FeSn, at 1.7 and 2.6 times the measured."}, "notes": ["BoltzTraP2 interpolated the bands from 6762 irreducible k-points. The sums over the Fermi surface are at 300 K, without spin–orbit coupling. The plasma frequency is Drude's, unscreened. All electrons are taken to have one mean free path λ, which isn't calculated. Correlations that make electrons heavier are left out.", "These are the figures of the magnetic order that is given, and can change much with that order.", "The remaining notes are on the crystal's structure and ground state.", "r²SCAN can give a metal moments that are too large, or that the real one lacks, and can choose the wrong order.", "r²SCAN's large moments on Cr made several metals' volumes over 5% too large in our tests.", "r²SCAN puts the magnetic metals Cr, Fe and Co too low in energy beside many of their compounds, so this crystal's energy above the hull may be too high."], "values": {"plasma_frequency_eV": 3.04, "rms_fermi_velocity_1e5_m_per_s": 4.37, "resistivity_times_mean_free_path_1e-16_ohm_m2": 25.9, "lowest_plasma_frequency_eV": 2.58, "highest_plasma_frequency_eV": 3.8, "resistivity_times_mean_free_path_along_best_axis_1e-16_ohm_m2": 16.7, "resistivity_times_mean_free_path_along_worst_axis_1e-16_ohm_m2": 35.8, "spin_polarisation_of_current_percent": 100}, "structure": {"cell": {"a": 4.127, "c": 6.44}, "sites": [["Cr", "2a", 0, 0, 0], ["Te", "2c", "1/3", "2/3", 0.25]], "relaxed_in": "r²SCAN", "starting_structure": "a calculated one from the Materials Project"}, "ground_state": {"method": "r²SCAN", "program": "dft", "energy_above_hull_meV_per_atom": 29, "magnetic_order": "ferromagnetic"}, "notes_on_the_results": {"notes": ["The plasma frequency is 2.58 eV in the ab plane and 3.80 along c, with a root mean square of 3.04.", "The resistivity times λ is 35.8 × 10⁻¹⁶ Ω m² in the ab plane and 16.7 along c, with a harmonic mean of 25.9.", "The mean plasma frequency is 3.04 eV for the majority spin and 0.00 eV for the minority spin, which add in squares. In these sums the two spins have 0.44 and 0.00 states per eV and atom. With one relaxation time, the current's spin polarisation is 100%, in favour of the majority spin.", "The remaining notes are on the crystal's structure and ground state.", "The crystal's relaxation began in space group Pnma with 8 atoms in the primitive cell, and ended within 0.03 Å of the higher symmetry of space group P6_3/mmc."]}, "run_times": {"this_property": ["r²SCAN single point with band energies, 17 runs (4 atoms, 2,304 k-points, spin-polarised): from 13 s (bands at 144 k-points) to 26 s (bands at 966 k-points) on 16 vCPUs (AMD EPYC), summing to 5.3 min.", "BoltzTraP2, band interpolation and Boltzmann transport, 4 runs (4 atoms, 5 bands): from 5 s (144 irreducible k-points) to 39 s (2,496 irreducible k-points) on 4 vCPUs (AMD EPYC), summing to 59 s.", "BoltzTraP2, band interpolation and Boltzmann transport (4 atoms, 5 bands, 6,762 irreducible k-points): 2.2 min on 32 vCPUs (Intel Xeon).", "Together these used 2.6 vCPU-hours."]}}